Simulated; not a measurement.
{"property": "adsorption energy", "adsorbate": "Si(nPr)Cl3", "adsorbate_name": "trichloro(propyl)silane", "adsorbate_formula": "C3H7Cl3Si", "surface": "bare TiN(100)", "series": ["Adsorption of Si(nPr)Cl3 on the metals, nitrides and oxides that meet in selective deposition, changing the surface"], "definition": "The energy of the slab with one adsorbate, less those of the relaxed clean slab and the free adsorbate, so that a negative one means binding. It has no zero-point, thermal or spin–orbit term.", "method": "Plane-wave PAW DFT, with a dipole correction and Gaussian smearing of 0.2 eV, extrapolated to none. r²SCAN+rVV10 relaxed the slabs at a cutoff of 570 eV with a shifted 2×2 mesh, and their energies are single points with a Γ-centred 3×3 mesh. rev-vdW-DF2 and vdW-DF2 each relaxed the lowest structure and its references again, with no search of its own (so a looser form may be lower in it) and with the slab scaled to its own lattice, at 510 eV (570 for vdW-DF2). The free adsorbate is in a box, at Γ with 0.01 eV of smearing, relaxed from a conformer that the learned potential OrbMol chose. The DFT code's cutoffs are the middle of a smooth edge, and its single points have its search for lower electronic states. The slab's runs have no spin.", "slab": "The slab was cut from the bulk crystal, with 4 atomic layers. The lowest 2 are held at the bulk's places. Its cell has 52 Ti and 52 N, and one adsorbate on one side, which is 0.86 per nm².", "search": "The learned potential PET-MAD with D3 and another learned potential proposed poses from 240 starts and 48 further moves. DFT took a few steps in 13 trials, and went on to relax 5. The search was for the whole molecule, and didn't look for its reactions, whose products may lie much lower. Starts were put in contact, so a barrier may lie between the gas and a structure here.", "known_errors": "Against 5 measured energies of small molecules on RuO₂, IrO₂ and TiN, r²SCAN+rVV10 failed our check. It missed them by 0.47 eV on average (41% of their mean), mostly binding too strongly. The other methods' errors in the energies were 31% in rev-vdW-DF2, 17% in vdW-DF2 and 36% in RPBE. None of those adsorbates had Cl or Si. Against the RPA on its own structures, on Cu, Ru, Mo and TiN, r²SCAN+rVV10 bound molecules more strongly by 0.42 eV on average (44%, in 38 cases), and atoms and radicals by 0.45 eV (12%, in 17). rev-vdW-DF2 did so by 21% and 13%. In 70 random cases, two searches that were at least as thorough as this one differed by over 0.05 eV in five (by up to 1.2 eV, or about 50%), and in a sixth only one of them found a minimum with the molecule whole. So a lower structure is missed in a few per cent or more. In 25 cases, 1.3 to 2 times the area moved the energy by 0.02 eV on average (1%), and 0.19 at most. On ten metallic faces two more held layers moved CO's and O's energies by 0.06 eV on average (2%), and by 0.13 at most. ", "adsorption_energy_eV": {"r²SCAN+rVV10": -1.91, "rev-vdW-DF2": -1.64, "vdW-DF2": null}, "why_null": {"vdW-DF2": "It didn't keep this form in that functional. It is split into C3H7Cl2Si (bonded to the surface's N and Ti) and Cl (bonded to the surface's Ti). Within the adsorbate 1 Si–Cl bond opened. Within the slab 1 Ti–N bond opened."}, "agreement": "The 2 functionals agree on the sign. They span 0.27 eV, or 14% of r²SCAN+rVV10's value.", "lower_product_from_another_start": {"about": "So in r²SCAN+rVV10 the whole adsorbate is at best metastable. The barrier to this wasn't calculated and may be high, and other products may lie lower.", "binding": "It is split into C3H7Cl2Si (bonded to the surface's Ti) and Cl (bonded to the surface's Ti). Within the adsorbate 1 Si–Cl bond opened.", "energy_from_the_same_zero_eV": {"r²SCAN+rVV10": -2.61, "rev-vdW-DF2": -2.23, "vdW-DF2": -2.31}}, "in_r²SCAN+rVV10": {"geometry": {"about": "A bond here is a distance within 0.4 Å of the sum of two covalent radii, or 0.3 Å with H.", "binding": "3 of its Cl are each bonded to 1 Ti of the surface; its Si is bonded to 1 N of the surface. Within the slab 1 Ti–N bond opened.", "bonds_to_the_surface": {"adsorbate Cl (which had bonds to 1 Si) to surface Ti (which had 5 N among its neighbours)": {"ang": [2.5, 2.5, 2.77], "bond_index_ICOBI": [0.35, 0.35, 0.19]}, "adsorbate Si (which had bonds to 1 C and 3 Cl) to surface N (which had bonds to 5 Ti)": {"ang": [1.73], "bond_index_ICOBI": [0.96]}}, "height_of_its_lowest_Si_over_the_outermost_N_and_Ti_ang": 2.33, "its_most_changed_bonds_free_and_adsorbed_ang": {"Si–Cl": [[2.041, 2.388], [2.042, 2.381], [2.04, 2.125]], "Si–C": [[1.846, 1.888]]}, "largest_move_in_the_slab_but_for_H_ang": {"N": 0.56}, "shortest_distance_to_its_periodic_images_ang": 4.24}, "parts_of_the_energy_eV": {"straining_the_slab": 1.38, "straining_the_adsorbate": 3.89, "between_its_periodic_images_without_the_slab": -0.01, "joining_the_two_in_those_shapes": -7.17}, "rVV10's_term_within_the_whole_eV": -0.72, "bader_charges_e": {"net_on_the_adsorbate's_atoms": -0.05, "at_its_closest_bonds_before_and_after": {"adsorbate Si (which had bonds to 1 C and 3 Cl)": [2.98, 2.88], "surface N (which had bonds to 5 Ti)": [-1.78, -2.1], "adsorbate Cl (which had bonds to 1 Si)": [-0.78, -0.74], "surface Ti (which had 5 N among its neighbours)": [1.84, 1.87]}}, "dipole_of_the_free_adsorbate_debye": 2.16, "work_function_clean_and_covered_eV": [2.78, 3.36], "d_band_centre_of_the_clean_site_from_the_fermi_level_eV": {"Ti": 0.83}, "other_relaxed_structures": [{"binding": "Its Si is bonded to 1 N of the surface; 3 of its Cl are each bonded to 1 Ti of the surface.", "closest_bonds": ["adsorbate Si (which had bonds to 1 C and 3 Cl) to surface N (which had bonds to 5 Ti), 1.72 Å", "adsorbate Cl (which had bonds to 1 Si) to surface Ti (which had 5 N among its neighbours), 2.53 Å"], "energy_from_the_same_zero_eV": -1.87}, {"binding": "3 of its Cl are each bonded to 1 Ti of the surface; its Si is bonded to 1 N of the surface.", "closest_bonds": ["adsorbate Cl (which had bonds to 1 Si) to surface Ti (which had 5 N among its neighbours), 2.50 Å", "adsorbate Si (which had bonds to 1 C and 3 Cl) to surface N (which had bonds to 5 Ti), 1.73 Å"], "energy_from_the_same_zero_eV": -1.84}, {"binding": "2 of its Cl are each bonded to 1 Ti of the surface.", "closest_bonds": ["adsorbate Cl (which had bonds to 1 Si) to surface Ti (which had 5 N among its neighbours), 2.83 Å", "adsorbate Cl (which had bonds to 1 Si) to surface Ti (which had 5 N among its neighbours), 2.90 Å"], "energy_from_the_same_zero_eV": -0.98}], "structure": {"about": "In Å, from the slab's nearest atom, with z along the outward normal.", "cell_ang": [[10.77, 0.0, 0.0], [0.0, 10.77, 0.0], [0.0, 0.0, 27.0]], "adsorbate": ["Si -0.18 -0.03 1.72", "C 3.63 0.70 3.26", "C 2.45 0.47 2.33", "C 1.12 0.22 3.06", "H 3.79 -0.17 3.91", "H 3.46 1.57 3.90", "H 4.55 0.87 2.69", "H 2.33 1.36 1.69", "H 2.67 -0.39 1.69", "H 0.86 1.08 3.68", "H 1.20 -0.66 3.69", "Cl -2.22 -0.44 2.14", "Cl -0.62 2.30 1.89", "Cl 0.31 -2.36 1.89"], "nearest_atoms_of_the_slab": ["N 0.00 0.00 0.00", "Ti 0.39 -2.19 -0.60", "Ti -0.47 2.17 -0.60", "Ti 2.12 0.41 -0.66", "N 2.46 -1.67 -0.59", "N 1.63 2.49 -0.59", "Ti -2.22 -0.44 -0.62", "N 4.10 0.82 -0.56", "N -0.88 4.16 -0.60", "N 0.80 -4.17 -0.60", "Ti 3.69 2.91 -0.72", "Ti 4.54 -1.26 -0.72", "N -1.71 -2.50 -0.60", "N -2.55 1.65 -0.60", "N -4.19 -0.84 -0.56", "Ti -2.96 3.71 -0.72", "Ti -1.29 -4.59 -0.72", "Ti 6.15 1.25 -0.72", "Ti -0.04 -0.01 -2.78"]}}, "as_the_other_functionals_relaxed_it": {"rev-vdW-DF2": {"lattice_longer_by_percent": 0.1, "bond_from_its_Cl_to_Ti_ang": 2.5}}, "orbital_levels_from_the_vacuum_eV": {"about": "An empty level within 1.2 eV of the vacuum is left out.", "r²SCAN+rVV10": {"free_adsorbate": {"highest_filled": -7.87}}}, "runs_below": "They are those on the slab with its adsorbate, and any that ran out of memory. The references' had like inputs, and are left out with their warnings. The first steps were stopped after six on purpose, which the DFT code can call a failure.", "run_times": ["relaxations with a learned potential, and not DFT (118 atoms): 39 s on one shared H100.", "search for poses with the learned potential PET-MAD-S 1.6.0 and D3 (118 atoms): 952 s on 16 vCPUs (Intel Xeon).", "r²SCAN+rVV10 first steps from several poses in the DFT code, 4 runs (118 atoms): 655 to 1,281 s each on 8 vCPUs (AMD EPYC).", "r²SCAN+rVV10 relaxation, 3 runs (118 atoms): 103 to 705 s each on 8 vCPUs (AMD EPYC).", "r²SCAN+rVV10 single point, 5 runs (118 atoms): 323 to 599 s each on 16 vCPUs (AMD EPYC, Intel Xeon).", "run in the DFT code that needed more memory: 362 s on 8 vCPUs (AMD EPYC).", "rev-vdW-DF2 relaxation, 2 runs (118 atoms): 251 to 305 s each on 8 vCPUs (AMD EPYC).", "rev-vdW-DF2 single point, 2 runs (118 atoms): 61 to 89 s each on 16 vCPUs (AMD EPYC).", "vdW-DF2 relaxation, 2 runs (118 atoms): 628 to 792 s each on 8 vCPUs (AMD EPYC).", "vdW-DF2 single point, 2 runs (118 atoms): 141 to 142 s each on 16 vCPUs (AMD EPYC)."]}